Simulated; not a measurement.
{"formula": "NaCdVO4", "space_group": "Cmcm", "property": "surface energy and band edges", "of": {"face": "(1 1 0)", "termination": "O, with V at 1.74 Å, Na at 1.90 Å and 2 O at 2.27 Å beneath it as cut"}, "method": {"name": "r²SCAN on a slab, with HSE06 for the band edges that are marked so", "program": "dft", "known_error": "In our tests on ten faces, ionisation energies were on average 0.4 eV off in HSE06 and 0.8 in r²SCAN, and up to 1.1 and 1.7 too low (MgO), and seven faces' affinities 0.3 and 0.4 eV off on average, and up to 0.9 and 1.2; the surface energy is untested."}, "notes": ["The band edges are the crystal's own, and leave out the face's states in the gap.", "The cut isn't flat, but goes round some atoms.", "The cut breaks 15.8 Na–O (2.45 to 2.97 Å) and 10.5 Cd–O (2.34 Å) bonds per nm², for the two new faces together.", "The slab is bare and stoichiometric. A learned potential (PET-OMat) chose its cut and starting positions, from which r²SCAN relaxed it, with its middle held. A reconstruction may have been missed.", "The remaining notes are on the crystal's structure and ground state.", "In a chromate or an alkali metal's vanadate, the gap in r²SCAN can be too wide, as four were by 15 to 23% in our tests."], "caution": "The crystal's structure or ground state is in some doubt; see the notes after the results.", "values": {"surface_energy_J_per_m2": 0.94, "ionisation_energy_eV": 7.17, "electron_affinity_eV": 3.61, "ionisation_energy_hse06_eV": 7.9, "electron_affinity_hse06_eV": 3.2, "gap_at_face_eV": 3.0, "filled_surface_states_above_valence_top_eV": 0.36, "empty_surface_states_below_conduction_bottom_eV": 0.21, "tensile_surface_stress_averaged_over_directions_N_per_m": 1.0, "outer_atoms_move_out_from_slab_middle_A": {"O": -0.23}}, "structure": {"cell": {"a": 5.828, "b": 9.129, "c": 7.034}, "sites": [["Na", "4c", 0, 0.3174, 0.25], ["Cd", "4a", 0, 0, 0], ["V", "4c", 0, 0.6498, 0.25], ["O", "8f", 0, 0.2423, 0.5562], ["O", "8g", 0.242, 0.5373, 0.25]], "relaxed_in": "r²SCAN", "starting_structure": "a calculated one from the Materials Project", "slab": {"atoms": 70, "thickness_A": 24.6, "surface_cell": {"a": 5.42, "b": 7.03, "gamma": 90.0}}}, "ground_state": {"method": "r²SCAN", "program": "dft", "energy_above_hull_meV_per_atom": 0, "magnetic_order": "none"}, "notes_on_the_results": {"notes": ["Another cut of this face gives 0.79 J/m².", "The remaining notes are on the crystal's structure and ground state.", "Learned potentials relaxed some other structures of this formula and put them higher, and DFT didn't calculate them, so one may still be lower."]}, "run_times": {"this_property": ["The learned potential PET-OMat, first guess at the structure, which DFT may not use (14 atoms): 8 s on 4 vCPUs (AMD EPYC).", "The learned potential PET-OMat, screening and relaxations of candidate slabs, 3 runs (at most 128 atoms): from 94 s (1 face) to 11 min (13 faces) on 16 vCPUs, summing to 15 min.", "r²SCAN relaxation in a fixed cell, 8 runs (cell with vacuum): from 16 s (42 atoms, 9 k-points, 7 steps) to 2.7 min (140 atoms, 6 k-points, 7 steps) on 16 vCPUs, summing to 8.0 min.", "r²SCAN single point, 8 runs (cell with vacuum): from 18 s (56 atoms, 9 k-points) to 54 s (84 atoms, 6 k-points) on 16 vCPUs (Intel Xeon), summing to 4.4 min.", "r²SCAN single point, 8 runs: from 8 s (14 atoms, 81 k-points) to 67 s (56 atoms, 4 k-points, cell with vacuum) on 4 vCPUs (Intel Xeon), summing to 4.3 min.", "r²SCAN single point with band energies, 4 runs (cell with vacuum): from 53 s (70 atoms, 12 k-points, bands at 22 k-points) to 2.8 min (140 atoms, 6 k-points, bands at 14 k-points) on 16 vCPUs (Intel Xeon), summing to 5.7 min.", "r²SCAN single point with band energies, 2 runs (14 atoms, bands at 1 k-point): 7 s (48 k-points) and 9 s (36 k-points) on 4 vCPUs (Intel Xeon).", "HSE06 single point, 5 runs: from 11 s (14 atoms, 36 k-points) to 3.7 min (84 atoms, 4 k-points, cell with vacuum) on 16 vCPUs (Intel Xeon), summing to 8.5 min.", "Together these used 11 vCPU-hours.", "These runs were for 4 cuts of its faces together."]}}